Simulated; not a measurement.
{"material": "amorphous Ti₀.₆La₀.₄O₁.₁N₀.₄₇ on GaN", "family": "amorphous insulators on GaN and silicon carbide", "design": {"channel": "GaN", "host": "Ti", "guest": "La", "share": 0.4, "nitrogen": 0.3}, "what": "one cell of amorphous Ti₀.₆La₀.₄O₁.₁N₀.₄₇", "formula": "La16Ti24N18O45", "method": "Quenched from the melt with the learned potential PET-MAD, which also gave the vibrations, and relaxed with its cell in r²SCAN (our DFT code). The gap with vibrations is from one snapshot, so its difference from the gap at rest is noisy. A gap is at Γ. It passes over one filled level for every 20 anions, and up to as many empty ones that are spread over fewer than ten atoms. The optical permittivity is from r²SCAN in VASP.", "check_against_measurements": {"summary": "Barriers for holes were compared with 18 photoemission values from three groups, mostly of simple oxides on GaN. A change of insulator within one group's values was 0.63 eV off, against 1.03 eV for predicting no change, but among the metal oxides alone it was hardly better than predicting no change. Barriers for electrons failed the same check (1.6 eV off, no better than no change), and oxynitrides, the interface's own dipole and the other properties are unchecked.", "properties": {"barrier for holes": {"bar": "missed, with an error in a change of 0.63 eV, where 0.5 was allowed and predicting no change gives 1.03", "least_change_taken_as_resolved": "0.65 eV"}}, "failed": {"barrier for electrons": "an error in a change of 1.63 eV, against a bar of 0.50 and 1.60 for predicting no change"}}, "known_limit": "Against 12 measured cases on GaN and SiC, ten of this method's conduction edges were within about 0.8 eV, as often high as low. MgO's was about 3 eV too low, and that of an oxide of Al and Ti 1.5 eV too high. So a change in the barrier for electrons between insulators was no better than predicting none.", "caveats": ["By our own rule, a cell is partly crystallised if its cations' strongest Bragg peak is over half a perfect crystal's. Glassy ones have 0.15 to 0.4 of it, and some lie between.", "The hybrid's gaps of these glasses can miss those of real films by about 2 eV either way. Silica's is 9.9 eV against a measured 8.9 (Afanas'ev and Stesmans, 2000), and MgO's barriers on GaN are 2.3 eV for holes and 0.1 for electrons, against a measured 1.2 and 2.8 (Supardan and colleagues, 2019)."], "quench_ps": 14.1, "partly_crystallised": false, "density_g_cm3": 4.814, "optical_permittivity_zz": 5.216, "gap_ev": {"r2scan": 2.778, "hse06": 3.599, "dielectric_dependent_pbe0": 3.881, "dielectric_dependent_pbe0_with_vibrations": 3.905}, "cations": {"La": {"anions_around": 7.188, "median_bond_angstrom": 2.534}, "Ti": {"anions_around": 4.875, "median_bond_angstrom": 1.919}}, "largest_force_left_ev_angstrom": 0.036, "structure_from_learned_potential": {"lattice_angstrom": [[11.421, 0.0, 0.0], [0.0, 11.421, 0.0], [0.0, 0.0, 11.421]], "sites_fractional": [["N", 0.4928, 0.1193, 0.8277], ["N", 0.7111, 0.674, 0.44], ["O", 0.2958, 0.9478, 0.7711], ["Ti", 0.8811, 0.3914, 0.3166], ["N", 0.9319, 0.5389, 0.6865], ["O", 0.3596, 0.7571, 0.6341], ["La", 0.7341, 0.6894, 0.2215], ["O", 0.1074, 0.778, 0.0186], ["O", 0.7544, 0.6255, 0.8727], ["Ti", 0.3201, 0.4981, 0.1375], ["O", 0.8124, 0.0942, 0.7944], ["N", 0.2486, 0.7, 0.8304], ["Ti", 0.0313, 0.1856, 0.4358], ["La", 0.1038, 0.2142, 0.1298], ["O", 0.947, 0.8586, 0.4601], ["La", 0.2276, 0.5967, 0.6353], ["O", 0.6945, 0.4934, 0.0864], ["La", 0.8254, 0.3625, 0.6684], ["O", 0.0911, 0.7537, 0.6203], ["La", 0.5646, 0.5849, 0.9371], ["Ti", 0.3852, 0.0677, 0.7143], ["Ti", 0.5207, 0.455, 0.6559], ["Ti", 0.5481, 0.1536, 0.5068], ["N", 0.4414, 0.0384, 0.5652], ["N", 0.5784, 0.4781, 0.325], ["Ti", 0.1981, 0.6489, 0.972], ["O", 0.6658, 0.1226, 0.9769], ["N", 0.836, 0.8871, 0.2205], ["Ti", 0.3794, 0.2358, 0.2197], ["O", 0.8818, 0.917, 0.9698], ["Ti", 0.4699, 0.8535, 0.1122], ["O", 0.8946, 0.5351, 0.2555], ["La", 0.7998, 0.3335, 0.9968], ["O", 0.3239, 0.6707, 0.0808], ["Ti", 0.0939, 0.888, 0.5299], ["N", 0.0302, 0.5681, 0.9351], ["N", 0.4849, 0.5601, 0.5292], ["Ti", 0.5046, 0.0737, 0.9925], ["La", 0.3585, 0.3173, 0.8852], ["O", 0.4399, 0.4886, 0.7878], ["La", 0.7211, 0.8375, 0.8368], ["Ti", 0.3211, 0.2718, 0.5286], ["Ti", 0.661, 0.5296, 0.465], ["Ti", 0.6049, 0.4, 0.1899], ["O", 0.0694, 0.9911, 0.6504], ["La", 0.3128, 0.0114, 0.381], ["N", 0.273, 0.4207, 0.4821], ["O", 0.1654, 0.2675, 0.9422], ["Ti", 0.1722, 0.4581, 0.3527], ["Ti", 0.9516, 0.8446, 0.1035], ["La", 0.5493, 0.7831, 0.5683], ["Ti", 0.4192, 0.4787, 0.3994], ["O", 0.7695, 0.3185, 0.2243], ["O", 0.1287, 0.5649, 0.1759], ["O", 0.5528, 0.2482, 0.2008], ["O", 0.8984, 0.1065, 0.3498], ["O", 0.6737, 0.4944, 0.6337], ["N", 0.2663, 0.3545, 0.2068], ["O", 0.5558, 0.9864, 0.138], ["O", 0.6681, 0.1751, 0.6302], ["N", 0.6692, 0.3284, 0.8293], ["N", 0.4058, 0.2226, 0.3943], ["N", 0.0636, 0.9087, 0.2062], ["O", 0.4773, 0.3132, 0.5961], ["O", 0.943, 0.2087, 0.5682], ["O", 0.9536, 0.3244, 0.8405], ["Ti", 0.9564, 0.9506, 0.3179], ["N", 0.3207, 0.5614, 0.3022], ["O", 0.5808, 0.7377, 0.0904], ["Ti", 0.6522, 0.1749, 0.8032], ["Ti", 0.9905, 0.5493, 0.1053], ["O", 0.1741, 0.2016, 0.5199], ["O", 0.427, 0.9188, 0.9728], ["O", 0.2438, 0.4795, 0.9839], ["O", 0.4065, 0.1859, 0.0431], ["O", 0.2195, 0.8406, 0.4414], ["O", 0.3794, 0.8592, 0.245], ["O", 0.898, 0.1572, 0.0639], ["O", 0.0992, 0.5773, 0.4279], ["O", 0.4672, 0.4484, 0.0887], ["O", 0.9876, 0.3899, 0.0771], ["La", 0.801, 0.0337, 0.5586], ["Ti", 0.9083, 0.6196, 0.8212], ["O", 0.9117, 0.7728, 0.7776], ["N", 0.5343, 0.756, 0.7928], ["O", 0.7086, 0.8788, 0.6445], ["N", 0.0369, 0.3238, 0.3367], ["La", 0.714, 0.0977, 0.2249], ["O", 0.2708, 0.1183, 0.2163], ["La", 0.2084, 0.7472, 0.2521], ["La", 0.0931, 0.8655, 0.8204], ["Ti", 0.0877, 0.4109, 0.8938], ["La", 0.0933, 0.188, 0.7257], ["N", 0.6458, 0.0682, 0.4171], ["O", 0.1708, 0.4167, 0.7603], ["O", 0.0477, 0.0633, 0.8886], ["O", 0.8977, 0.6899, 0.098], ["La", 0.9203, 0.6516, 0.5203], ["O", 0.8123, 0.4357, 0.4565], ["O", 0.2983, 0.2056, 0.708], ["Ti", 0.377, 0.7984, 0.7878], ["Ti", 0.8981, 0.0702, 0.9309], ["O", 0.0953, 0.0308, 0.4126]]}, "structure_after_r2scan": {"lattice_angstrom": [[11.337, 0.265, 0.022], [0.265, 11.711, -0.15], [0.022, -0.15, 11.293]], "sites_fractional": [["N", 0.4959, 0.1198, 0.8255], ["N", 0.7016, 0.6735, 0.4442], ["O", 0.2907, 0.9482, 0.7737], ["Ti", 0.8801, 0.3949, 0.3152], ["N", 0.9174, 0.5354, 0.6919], ["O", 0.3557, 0.7591, 0.6233], ["La", 0.737, 0.6892, 0.2237], ["O", 0.1117, 0.77, 0.0209], ["O", 0.7462, 0.6301, 0.8857], ["Ti", 0.3188, 0.4916, 0.1334], ["O", 0.8307, 0.1003, 0.7865], ["N", 0.2435, 0.6984, 0.823], ["Ti", 0.0326, 0.1878, 0.4309], ["La", 0.1119, 0.2086, 0.1046], ["O", 0.9427, 0.8583, 0.4555], ["La", 0.2289, 0.5954, 0.6207], ["O", 0.6891, 0.5051, 0.0926], ["La", 0.8243, 0.3595, 0.6656], ["O", 0.0875, 0.7524, 0.619], ["La", 0.549, 0.5997, 0.9527], ["Ti", 0.3888, 0.0566, 0.7165], ["Ti", 0.51, 0.4624, 0.6602], ["Ti", 0.5517, 0.1318, 0.5075], ["N", 0.4514, 0.0149, 0.5675], ["N", 0.5748, 0.4773, 0.3281], ["Ti", 0.1994, 0.6424, 0.9634], ["O", 0.6783, 0.0838, 0.9631], ["N", 0.8359, 0.897, 0.2172], ["Ti", 0.3842, 0.231, 0.2225], ["O", 0.8919, 0.9133, 0.9632], ["Ti", 0.482, 0.8797, 0.1242], ["O", 0.8929, 0.5329, 0.2518], ["La", 0.8112, 0.3509, 0.9955], ["O", 0.3302, 0.6545, 0.0697], ["Ti", 0.0884, 0.8809, 0.5281], ["N", 0.0311, 0.5662, 0.9351], ["N", 0.4715, 0.5576, 0.5316], ["Ti", 0.507, 0.0767, 0.9895], ["La", 0.3707, 0.3158, 0.8677], ["O", 0.4441, 0.4991, 0.8026], ["La", 0.7104, 0.8392, 0.8463], ["Ti", 0.3214, 0.2731, 0.5304], ["Ti", 0.6523, 0.5324, 0.4689], ["Ti", 0.6048, 0.4036, 0.1886], ["O", 0.051, 0.982, 0.6551], ["La", 0.2983, 0.0164, 0.3879], ["N", 0.2707, 0.4167, 0.4731], ["O", 0.1747, 0.2667, 0.9225], ["Ti", 0.1622, 0.4571, 0.3513], ["Ti", 0.9513, 0.8433, 0.1045], ["La", 0.5496, 0.8017, 0.5645], ["Ti", 0.4121, 0.4798, 0.3952], ["O", 0.7697, 0.3258, 0.2177], ["O", 0.1317, 0.5605, 0.1837], ["O", 0.556, 0.2548, 0.2006], ["O", 0.908, 0.1165, 0.3343], ["O", 0.6643, 0.4854, 0.6344], ["N", 0.2779, 0.3539, 0.212], ["O", 0.5539, 0.0103, 0.1518], ["O", 0.6663, 0.1709, 0.6302], ["N", 0.6763, 0.3134, 0.8399], ["N", 0.4173, 0.2106, 0.405], ["N", 0.0655, 0.9079, 0.2055], ["O", 0.4544, 0.3216, 0.6283], ["O", 0.9463, 0.2076, 0.5667], ["O", 0.9623, 0.3274, 0.8308], ["Ti", 0.9568, 0.956, 0.316], ["N", 0.3177, 0.565, 0.3014], ["O", 0.5892, 0.7595, 0.0933], ["Ti", 0.661, 0.1668, 0.8029], ["Ti", 0.9969, 0.547, 0.1076], ["O", 0.1822, 0.1948, 0.5063], ["O", 0.4318, 0.9358, 0.9833], ["O", 0.2414, 0.4718, 0.982], ["O", 0.4076, 0.1928, 0.0421], ["O", 0.2156, 0.8386, 0.4348], ["O", 0.3811, 0.8672, 0.2479], ["O", 0.8912, 0.1674, 0.0615], ["O", 0.0876, 0.5701, 0.4393], ["O", 0.4689, 0.4466, 0.082], ["O", 0.0002, 0.3898, 0.0745], ["La", 0.8142, 0.0285, 0.5693], ["Ti", 0.8994, 0.618, 0.8281], ["O", 0.9031, 0.763, 0.7746], ["N", 0.5269, 0.7667, 0.7917], ["O", 0.7096, 0.8862, 0.6527], ["N", 0.0372, 0.3286, 0.3382], ["La", 0.7212, 0.1099, 0.223], ["O", 0.2696, 0.1224, 0.219], ["La", 0.2186, 0.7496, 0.2403], ["La", 0.0799, 0.8602, 0.8224], ["Ti", 0.0958, 0.4138, 0.8796], ["La", 0.0919, 0.1713, 0.7326], ["N", 0.6597, 0.0574, 0.4185], ["O", 0.1843, 0.4232, 0.7496], ["O", 0.0475, 0.0641, 0.9051], ["O", 0.906, 0.6915, 0.1068], ["La", 0.911, 0.657, 0.5353], ["O", 0.8071, 0.4392, 0.4559], ["O", 0.2962, 0.1886, 0.7002], ["Ti", 0.3664, 0.7967, 0.7766], ["Ti", 0.8902, 0.068, 0.9356], ["O", 0.0866, 0.0262, 0.4241]]}, "run_times": ["r²SCAN and HSE06 on the channel's crystal in our DFT code (4 atoms): 11 s on 16 vCPUs (Intel Xeon).", "melt, quench and vibrations of the glass with PET-MAD, 6 runs (103 atoms): 1,806 to 2,824 s each on 4 vCPUs (AMD EPYC).", "r²SCAN relaxation of the glass in our DFT code, 6 runs (103 atoms): 212 to 596 s each on 16 vCPUs (AMD EPYC, Intel Xeon).", "levels of the glass in our DFT code, once with HSE06 and twice with dielectric-dependent PBE0, 6 runs (103 atoms): 296 to 743 s each on 16 vCPUs (AMD EPYC, Intel Xeon).", "melt and quench of the insulator on the channel with PET-MAD, 10 runs (286 atoms): 671 to 1,709 s each on 16 vCPUs (AMD EPYC, Intel Xeon).", "r²SCAN relaxation of the stack in our DFT code, 10 runs (376 atoms): 395 to 1,137 s each on 16 vCPUs (AMD EPYC, Intel Xeon)."]}